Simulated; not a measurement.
{"material": "amorphous Al₀.₈Tm₀.₂O₁.₅ on GaAs", "family": "amorphous insulators on silicon, germanium and other cubic channels", "design": {"channel": "GaAs", "host": "Al", "guest": "Tm", "share": 0.2, "nitrogen": 0}, "what": "one cell of amorphous Al₀.₈Tm₀.₂O₁.₅", "formula": "Al37Tm9O69", "method": "Quenched from the melt with the learned potential PET-MAD, which also gave the vibrations, and relaxed with its cell in r²SCAN (our DFT code). The gap with vibrations is from one snapshot, so its difference from the gap at rest is noisy. A gap is at Γ. It passes over one filled level for every 20 anions, and up to as many empty ones that are spread over fewer than ten atoms. Our DFT code is version 0.2.0, and VASP is version 6.6.1, in our patched build r10. PET-MAD gives forces in two ways, as the gradient of its energy and by a quicker direct prediction, which needn't agree with it. This cell was quenched with the gradient, and the glasses in the method's own check against measurements with the direct forces. The optical permittivity is from r²SCAN in VASP.", "check_against_measurements": {"summary": "This method failed its check, against internal photoemission from one group on 12 channels and photoemission from seven groups on silicon. Between channels, a change in the insulator's conduction edge over the channel's valence edge was 0.68 eV off (root mean square), where 0.5 was allowed and predicting no change gives 0.70. A change of insulator was 0.69 eV off for electrons, against 0.64, and 0.87 for holes, against 0.92. Without silica, both were about twice as far off as predicting no change. Against internal photoemission, the conduction edges of insulators other than silica lay 0.5 eV too low on silicon, on average, and 0.5 eV too high on germanium. Barriers for holes were 0.7 eV too high on average, and Al₂O₃'s and HfO₂'s on silicon 0.9 to 2.3 eV too high. Nine of the alloy channels weren't compared, SiGe among them. The channel's gap, which the barrier for electrons subtracts, is unchecked, as are the density, the permittivity and the bonds.", "properties": {}}, "known_limit": "Where our DFT code holds a lanthanide's 4f shell in the core, it uses pslibrary's PAW files with an added f projector. That projector was set by agreement with VASP, so a repeat in VASP isn't wholly independent.", "caveats": ["The learned potential treated Tm as Lu. DFT has Tm with its 4f shell in the core, so the edges leave out any 4f levels.", "By our own rule, a cell is partly crystallised if its cations' strongest Bragg peak is over half a perfect crystal's. Glassy ones have 0.15 to 0.4 of it, and some lie between.", "The hybrid's gaps of these glasses can miss those of real films by about 2 eV either way. Silica's is 9.9 eV against a measured 8.9 (Afanas'ev and Stesmans, 2000)."], "quench_ps": 14.1, "partly_crystallised": false, "density_g_cm3": 4.333, "optical_permittivity_zz": 2.876, "gap_ev": {"r2scan": 4.533, "hse06": 5.583, "dielectric_dependent_pbe0": 7.275, "dielectric_dependent_pbe0_with_vibrations": 6.763}, "cations": {"Al": {"anions_around": 4.432, "median_bond_angstrom": 1.793}, "Tm": {"anions_around": 6.667, "median_bond_angstrom": 2.253}}, "largest_force_left_ev_angstrom": 0.032, "structure_from_learned_potential": {"lattice_angstrom": [[11.177, 0.0, 0.0], [0.0, 11.177, 0.0], [0.0, 0.0, 11.177]], "sites_fractional": [["O", 0.7215, 0.3299, 0.6653], ["Al", 0.3907, 0.2182, 0.9278], ["O", 0.5328, 0.8715, 0.8891], ["O", 0.0797, 0.0697, 0.6723], ["Al", 0.4034, 0.3488, 0.5283], ["O", 0.7579, 0.2806, 0.899], ["Tm", 0.377, 0.6819, 0.1419], ["Tm", 0.8634, 0.5925, 0.379], ["Al", 0.7401, 0.1278, 0.846], ["O", 0.9828, 0.7041, 0.9924], ["O", 0.2565, 0.3283, 0.5859], ["Al", 0.7058, 0.8549, 0.9441], ["O", 0.1662, 0.0769, 0.0295], ["Al", 0.9654, 0.1755, 0.6686], ["O", 0.0242, 0.5892, 0.7207], ["Tm", 0.5463, 0.6329, 0.8522], ["Al", 0.5312, 0.9654, 0.2736], ["Al", 0.0409, 0.4153, 0.2685], ["O", 0.7136, 0.2912, 0.4111], ["Al", 0.6026, 0.3294, 0.0805], ["O", 0.4038, 0.0866, 0.0171], ["O", 0.4608, 0.4914, 0.551], ["O", 0.337, 0.4709, 0.1572], ["O", 0.0532, 0.5645, 0.3036], ["O", 0.2601, 0.7362, 0.3059], ["Al", 0.5607, 0.7041, 0.3861], ["O", 0.6405, 0.0743, 0.3022], ["O", 0.0253, 0.3095, 0.7232], ["Al", 0.4616, 0.9398, 0.0115], ["O", 0.5661, 0.9248, 0.1282], ["O", 0.7801, 0.8462, 0.555], ["Al", 0.926, 0.8576, 0.4964], ["O", 0.6764, 0.4653, 0.0804], ["O", 0.6764, 0.0626, 0.5433], ["O", 0.6585, 0.6983, 0.9893], ["O", 0.1672, 0.514, 0.9108], ["O", 0.8112, 0.6401, 0.1941], ["Al", 0.8837, 0.3241, 0.4256], ["Al", 0.4793, 0.8526, 0.7344], ["O", 0.4307, 0.7052, 0.4826], ["O", 0.5837, 0.4703, 0.777], ["Al", 0.1246, 0.6871, 0.2465], ["Al", 0.154, 0.2446, 0.061], ["O", 0.7164, 0.0228, 0.956], ["Al", 0.6264, 0.3239, 0.8109], ["Al", 0.1978, 0.2768, 0.452], ["Tm", 0.7539, 0.0244, 0.1441], ["O", 0.4383, 0.985, 0.674], ["O", 0.2611, 0.912, 0.4887], ["O", 0.8014, 0.8434, 0.8093], ["O", 0.0371, 0.9565, 0.4409], ["Al", 0.8963, 0.7438, 0.114], ["O", 0.5186, 0.3011, 0.2168], ["O", 0.0014, 0.8463, 0.6551], ["Al", 0.0318, 0.6013, 0.8824], ["Al", 0.9349, 0.9352, 0.7763], ["O", 0.5966, 0.7545, 0.6983], ["O", 0.1652, 0.9878, 0.2446], ["O", 0.2591, 0.3053, 0.9595], ["O", 0.5489, 0.6595, 0.2288], ["Al", 0.6463, 0.2305, 0.2852], ["Al", 0.2796, 0.6274, 0.8401], ["O", 0.1862, 0.6479, 0.106], ["Al", 0.3643, 0.6081, 0.6129], ["Al", 0.0041, 0.9534, 0.2802], ["O", 0.5222, 0.3039, 0.9505], ["O", 0.8003, 0.8554, 0.0744], ["O", 0.0175, 0.8015, 0.2096], ["O", 0.6799, 0.6198, 0.4368], ["Tm", 0.8907, 0.4485, 0.719], ["O", 0.3326, 0.3327, 0.3818], ["Tm", 0.2106, 0.3529, 0.7686], ["O", 0.5086, 0.2376, 0.563], ["Al", 0.0099, 0.0698, 0.0188], ["Al", 0.3631, 0.3323, 0.2288], ["O", 0.2152, 0.6753, 0.5639], ["Tm", 0.8645, 0.3657, 0.0407], ["O", 0.8863, 0.3896, 0.2702], ["O", 0.8657, 0.0841, 0.7588], ["O", 0.3037, 0.516, 0.7299], ["Al", 0.2882, 0.7627, 0.4556], ["O", 0.7767, 0.6065, 0.6863], ["Al", 0.2833, 0.0495, 0.135], ["Al", 0.6701, 0.6165, 0.1265], ["O", 0.8435, 0.9223, 0.3521], ["Al", 0.0643, 0.6974, 0.6171], ["O", 0.9449, 0.0407, 0.1598], ["Al", 0.4748, 0.1343, 0.6832], ["O", 0.0043, 0.9514, 0.9169], ["O", 0.2098, 0.1223, 0.4587], ["O", 0.8825, 0.2067, 0.5361], ["O", 0.6043, 0.164, 0.7732], ["Al", 0.1413, 0.0065, 0.5495], ["O", 0.3868, 0.7181, 0.7397], ["O", 0.9977, 0.2254, 0.0093], ["Al", 0.2136, 0.4912, 0.0595], ["O", 0.5867, 0.8634, 0.3804], ["O", 0.2664, 0.2144, 0.1786], ["O", 0.8643, 0.4563, 0.5115], ["O", 0.7188, 0.2315, 0.1406], ["Tm", 0.6551, 0.4978, 0.5861], ["O", 0.3863, 0.6233, 0.9604], ["O", 0.1625, 0.7325, 0.8466], ["Al", 0.75, 0.7597, 0.6831], ["O", 0.3661, 0.212, 0.7737], ["O", 0.9205, 0.4859, 0.9085], ["Al", 0.7046, 0.2122, 0.5545], ["O", 0.3259, 0.8729, 0.068], ["O", 0.9786, 0.7095, 0.4793], ["O", 0.1047, 0.3914, 0.1274], ["Al", 0.7108, 0.9483, 0.4477], ["O", 0.0615, 0.3217, 0.3936], ["Tm", 0.1368, 0.8287, 0.9982], ["Al", 0.2628, 0.0102, 0.3636], ["O", 0.3873, 0.021, 0.2725]]}, "structure_after_r2scan": {"lattice_angstrom": [[11.21, 0.034, 0.14], [0.034, 11.137, 0.013], [0.14, 0.013, 11.124]], "sites_fractional": [["O", 0.7246, 0.3251, 0.6716], ["Al", 0.3914, 0.2231, 0.9347], ["O", 0.5336, 0.8736, 0.8895], ["O", 0.0615, 0.0616, 0.6812], ["Al", 0.4007, 0.3454, 0.5291], ["O", 0.7506, 0.2843, 0.9077], ["Tm", 0.3797, 0.6782, 0.1368], ["Tm", 0.8631, 0.5888, 0.375], ["Al", 0.7344, 0.1307, 0.8528], ["O", 0.9891, 0.7081, 0.9899], ["O", 0.2546, 0.3239, 0.5898], ["Al", 0.7144, 0.856, 0.9402], ["O", 0.1692, 0.0798, 0.0298], ["Al", 0.9592, 0.1803, 0.6709], ["O", 0.0179, 0.5964, 0.7191], ["Tm", 0.5549, 0.6348, 0.8431], ["Al", 0.5261, 0.9677, 0.2806], ["Al", 0.0456, 0.4152, 0.2715], ["O", 0.7127, 0.2936, 0.4171], ["Al", 0.6081, 0.3279, 0.0818], ["O", 0.4058, 0.0901, 0.0222], ["O", 0.4607, 0.488, 0.5424], ["O", 0.3377, 0.4694, 0.159], ["O", 0.0549, 0.5652, 0.3019], ["O", 0.2611, 0.7342, 0.2991], ["Al", 0.5627, 0.7031, 0.3827], ["O", 0.636, 0.0754, 0.31], ["O", 0.0228, 0.3124, 0.7204], ["Al", 0.4657, 0.9429, 0.0148], ["O", 0.5644, 0.9275, 0.1343], ["O", 0.7834, 0.8446, 0.5509], ["Al", 0.9232, 0.8545, 0.4826], ["O", 0.6797, 0.4657, 0.082], ["O", 0.6782, 0.0598, 0.5485], ["O", 0.6635, 0.6994, 0.9842], ["O", 0.1686, 0.5144, 0.9069], ["O", 0.8149, 0.6385, 0.189], ["Al", 0.8856, 0.3242, 0.4284], ["Al", 0.4783, 0.8562, 0.7355], ["O", 0.4298, 0.7029, 0.4758], ["O", 0.5731, 0.4659, 0.77], ["Al", 0.1272, 0.6857, 0.2399], ["Al", 0.1542, 0.245, 0.0656], ["O", 0.7144, 0.0222, 0.9605], ["Al", 0.6218, 0.3249, 0.8144], ["Al", 0.195, 0.2701, 0.4586], ["Tm", 0.7535, 0.0208, 0.1507], ["O", 0.4315, 0.9882, 0.6779], ["O", 0.2475, 0.9023, 0.4894], ["O", 0.8128, 0.8468, 0.8025], ["O", 0.0282, 0.9604, 0.4335], ["Al", 0.9004, 0.7455, 0.1118], ["O", 0.5197, 0.3009, 0.2196], ["O", 0.0196, 0.8526, 0.6405], ["Al", 0.0361, 0.6042, 0.8803], ["Al", 0.9469, 0.9481, 0.7671], ["O", 0.6, 0.7664, 0.6958], ["O", 0.1639, 0.9908, 0.2452], ["O", 0.2618, 0.3157, 0.9684], ["O", 0.552, 0.6606, 0.2257], ["Al", 0.6444, 0.2322, 0.2919], ["Al", 0.2853, 0.6263, 0.8354], ["O", 0.1909, 0.6449, 0.0995], ["Al", 0.3661, 0.6057, 0.6069], ["Al", 0.0053, 0.9557, 0.273], ["O", 0.5203, 0.3091, 0.957], ["O", 0.8029, 0.8549, 0.0724], ["O", 0.0204, 0.802, 0.2061], ["O", 0.6798, 0.6179, 0.4349], ["Tm", 0.8869, 0.4534, 0.7241], ["O", 0.3309, 0.3238, 0.3848], ["Tm", 0.2084, 0.354, 0.7723], ["O", 0.5078, 0.2382, 0.5685], ["Al", 0.0135, 0.0728, 0.0129], ["Al", 0.3633, 0.3303, 0.231], ["O", 0.2156, 0.6656, 0.5567], ["Tm", 0.8669, 0.369, 0.0468], ["O", 0.89, 0.392, 0.274], ["O", 0.859, 0.0915, 0.7631], ["O", 0.3035, 0.5143, 0.7242], ["Al", 0.2871, 0.7571, 0.4493], ["O", 0.7623, 0.6046, 0.6928], ["Al", 0.2831, 0.0488, 0.1383], ["Al", 0.6741, 0.6185, 0.1226], ["O", 0.838, 0.921, 0.3427], ["Al", 0.0666, 0.6962, 0.6091], ["O", 0.9455, 0.0417, 0.1543], ["Al", 0.4716, 0.1363, 0.6893], ["O", 0.011, 0.9548, 0.9109], ["O", 0.1959, 0.1151, 0.4728], ["O", 0.8823, 0.2041, 0.5353], ["O", 0.5986, 0.1642, 0.7813], ["Al", 0.1224, 0.9862, 0.5585], ["O", 0.3918, 0.716, 0.7336], ["O", 0.0018, 0.229, 0.0062], ["Al", 0.2204, 0.4836, 0.0532], ["O", 0.5863, 0.8628, 0.3826], ["O", 0.2648, 0.2144, 0.1821], ["O", 0.8626, 0.4567, 0.5141], ["O", 0.7226, 0.2314, 0.1476], ["Tm", 0.6536, 0.4882, 0.5803], ["O", 0.3911, 0.62, 0.9541], ["O", 0.1686, 0.7326, 0.8415], ["Al", 0.7523, 0.7615, 0.6819], ["O", 0.3631, 0.2151, 0.7818], ["O", 0.9239, 0.4888, 0.9115], ["Al", 0.7089, 0.2086, 0.5592], ["O", 0.3278, 0.8753, 0.0684], ["O", 0.9772, 0.7064, 0.4756], ["O", 0.1045, 0.392, 0.1276], ["Al", 0.7079, 0.9479, 0.4471], ["O", 0.0624, 0.3211, 0.3968], ["Tm", 0.1426, 0.8314, 0.9923], ["Al", 0.2521, 0.0095, 0.3707], ["O", 0.381, 0.0197, 0.2809]]}, "run_times": ["r²SCAN and HSE06 on the channel's crystal in our DFT code (8 atoms): 46 s on 16 vCPUs (Intel Xeon).", "melt and quench of the insulator on the channel with PET-MAD, 10 runs (250 atoms): 605 to 2,055 s each on 16 vCPUs (AMD EPYC, Intel Xeon).", "r²SCAN relaxation of the stack in our DFT code, 10 runs (250 atoms): 221 to 804 s each on 16 vCPUs (AMD EPYC, Intel Xeon).", "melt, quench and vibrations of the glass with PET-MAD, on its energy's gradient, 6 runs (115 atoms): 3,694 to 4,241 s each on 4 vCPUs (AMD EPYC).", "r²SCAN relaxation of the glass in our DFT code, 6 runs (115 atoms): 102 to 373 s each on 16 vCPUs (AMD EPYC, Intel Xeon).", "levels of the glass in our DFT code, once with HSE06 and twice with dielectric-dependent PBE0, 6 runs (115 atoms): 156 to 383 s each on 16 vCPUs (AMD EPYC, Intel Xeon)."]}